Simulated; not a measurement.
{"formula": "PdF4", "space_group": "Fdd2", "property": "electronic permittivity and Born charges", "method": {"name": "HSE06 perturbation theory, with the ions held, on the structure from r²SCAN", "program": "dft", "known_error": "In our tests of HSE06 on 19 crystals without moments, the electronic permittivity was typically 2% from the measured one, and at worst 35% too low."}, "notes": ["The indices and the reflectance, at normal incidence, hold well below the gap and above the vibrations, and the polarisability is by Clausius and Mossotti's relation. A single permittivity is a mean over directions, and the single index and the reflectance follow from the mean electronic permittivity. The principal indices are listed lowest first, and the birefringence is their spread.", "Tensors have x along a and y in the plane of a and b, and a Born tensor is that of the atom at its site's listed position, with a row for each direction of the field. An element's sites are numbered in the structure's order.", "The structure's stability wasn't tested in HSE06.", "The remaining notes are on the crystal's structure and ground state.", "In our tests on compounds of Rh, Ir, Pd, Pt or Au with oxygen or a halogen, the gap in r²SCAN was typically 30 to 50% narrower than HSE06's, which may itself be too wide."], "caution": "Some of these results are doubtful; see the notes after them.", "values": {"electronic_permittivity": 3.27, "refractive_index": 1.81, "principal_refractive_indices": [1.678, 1.87, 1.873], "birefringence": 0.195, "reflectance_below_the_gap": 0.083, "electronic_polarisability_Å3_per_formula_unit": 6.44, "electronic_permittivity_tensor": [[3.51, 0, 0], [0, 3.5, 0], [0, 0, 2.82]], "born_charges_e": [{"site": "Pd", "mean": 3.2, "tensor": [[3.6, -0.42, 0], [-0.1, 3.62, 0], [0, 0, 2.39]]}, {"site": "F1", "mean": -0.54, "tensor": [[-0.55, -0.18, 0.35], [-0.22, -0.49, 0.32], [0.23, 0.16, -0.58]]}, {"site": "F2", "mean": -1.06, "tensor": [[-1.25, -1.03, -0.58], [-1.02, -1.32, -0.58], [-0.39, -0.36, -0.62]]}]}, "structure": {"cell": {"a": 9.16, "b": 9.426, "c": 5.794}, "sites": [["Pd", "8a", 0, 0, 0], ["F", "16b", 0.1132, 0.0895, 0.7807], ["F", "16b", 0.1144, 0.0915, 0.2589]], "relaxed_in": "r²SCAN", "starting_structure": "a measured one from the Crystallography Open Database"}, "ground_state": {"method": "r²SCAN", "program": "dft", "energy_above_hull_meV_per_atom": 0, "magnetic_order": "none"}, "notes_on_the_results": {"notes": ["Where the gap without exact exchange is narrow or closed, as it is here, HSE06's electronic permittivity can be far off."]}, "run_times": {"this_property": ["HSE06 single point (10 atoms, 4×4×4 k-mesh): 15 s on 16 vCPUs (AMD EPYC).", "HSE06 DFPT permittivity and Born charges with their ground state (10 atoms, 4×4×4 k-mesh): 4.2 min on 16 vCPUs (AMD EPYC).", "Together these used 71 vCPU-minutes."]}}